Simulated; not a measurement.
{"reaction": "Sr(C5Me5)2 → Sr(C5Me5) + C5Me5", "what": "Loss of C5Me5 from bis(pentamethylcyclopentadienyl)strontium as a radical, in the gas", "ligands": {"C5Me5": "pentamethylcyclopentadienyl"}, "about": "Each species is calculated as one uncharged molecule in vacuum, in its lowest form found, whatever its form in a real solid, liquid or vapour. Molecules are chosen to fill series, and some have never been made.", "series": ["Loss of C5Me5 from M(C5Me5)2 as a radical, in the gas", "Loss of X from SrX2 as a radical, in the gas"], "method": {"program": "The DFT code, in Gaussian basis sets, with all electrons and scalar relativity (X2C).", "structures": "Shapes, conformers and spins were searched with the learned potential OrbMol-v2. The lowest few of each spin were then relaxed in PBE0-D3(BJ), which also gave the harmonic vibrations. That used x2c-TZVPPall on C and H, and the energies' basis on other atoms.", "energies": "Single points on those structures, each with a search for lower electronic states, in x2c-TZVPPall (quadruple zeta from K on) with added diffuse functions, and with no counterpoise correction. Open shells are unrestricted, and so is a singlet where that lowers it. Each species has the spin that is lowest in ωB97M-V, which is the main method. ωB97M(2) is a double hybrid.", "thermal_terms": "An ideal gas at 1 bar, of rigid rotors with PBE0-D3(BJ)'s unscaled harmonic vibrations. The entropy of modes under about 100 cm⁻¹ is damped by Grimme's formula. Only one conformer counts, so entropies and free energies of floppy molecules are rough. All the methods share these terms, and the spin–orbit shift.", "charges_and_bond_orders": "Intrinsic charges and spin populations come from the DFT code's own form of intrinsic atomic orbitals, and bond orders are Wiberg–Mayer indices in similar orbitals.", "spin_orbit_coupling": "Its shift is that of self-consistent two-component PBE0, in a triple-zeta basis with spin–orbit core potentials on heavy atoms. A light degenerate radical has its first-order lowering instead, and a free F, Cl or Br atom has its hydride's shift plus that lowering (an atom's from the DFT code's built-in PBE atom)."}, "check_against_measurements": "This reaction counts as unchecked, as the check had too few cases like it. On 36 measured main-group bond enthalpies (nearly all to H, halogens or alkyls, and none of them to Ga or In), ωB97M-V is off by a mean of 10 kJ/mol (3.1%), and passes the marks that were set beforehand.", "check_of_the_search": "Of 139 random reactions that were searched again, with 2.5 times the effort and other random starts, 0 of 263 species and 2 of 32 saddles came out over 4 kJ/mol lower. The largest fall in a barrier was 41 kJ/mol (13%). The reaction enthalpies moved by a mean of 0.1 kJ/mol (0.04%). That leaves out 1 whose repeat hadn't ended.", "products_less_reactants": {"enthalpy_at_298_K_kJ_per_mol": {"ωB97M-V": 333.1, "PBE0-D3(BJ)": 312.7, "r²SCAN-D4": 300.3, "ωB97M(2)": 323.1}, "agreement": "The 4 values agree on its sign. They span 33 kJ/mol, or 10% of ωB97M-V's.", "its_parts_kJ_per_mol": {"ωB97M-V electronic energy": 341.8, "spin–orbit shift": 0.0, "PBE0-D3(BJ) zero-point energy": -7.8, "heating to 298 K": -0.9}, "PBE0-D3(BJ)_entropy_at_298_K_J_per_mol_K": 172, "ωB97M-V_Gibbs_energy_at_1_bar_kJ_per_mol": {"298 K": 282, "500 K": 244, "700 K": 206}, "D3(BJ)_dispersion's_part_of_PBE0's_value_kJ_per_mol": 26.3}, "the_broken_bond_in_PBE0-D3(BJ)": {"ligand": "C5Me5", "binds": "by 5 of its 5 possible donor atoms", "distances_Å": {"Sr–C": [2.749, 2.75, 2.75, 2.752, 2.753]}, "sum_of_those_bonds'_orders": 0.31, "ligand's_intrinsic_charge_e": -0.96, "ligand's_Bader_charge_e": -0.74, "electronic_energy_to_part_the_unrelaxed_fragments_kJ_per_mol": 345, "their_relaxation_afterwards_kJ_per_mol": {"the rest": 0, "the ligand": -25}}, "ceilings_on_the_rate": {"method": "A rough ceiling, as no path was searched: the equilibrium constant, times the rate at which the two products would rejoin if every collision of hard spheres 5 Å across did so, and at most kT/h. A barrier to rejoining, a change of spin or the need to line up makes the real rate lower, perhaps by powers of ten. It's the forward rate alone, in the high-pressure limit, so a small molecule at a reactor's pressure can be far slower, and a surface far faster. The rates aren't checked against measurements, and an error of 10 kJ/mol changes one 8-fold at 300 °C. The methods share their entropies, whose error can be tenfold too, and isn't in the spread.", "200 °C": {"log10_of_the_rate_per_s": {"ωB97M-V": -17.9, "PBE0-D3(BJ)": -15.6, "r²SCAN-D4": -14.3, "ωB97M(2)": -16.8}, "spread_across_methods_in_powers_of_ten": 3.6, "in_ωB97M-V": {"set_by": "the products' parting", "ΔH_kJ_per_mol": 331, "log10_of_the_prefactor_of_exp(−ΔH/RT)_per_s": 18.7}}, "300 °C": {"log10_of_the_rate_per_s": {"ωB97M-V": -11.4, "PBE0-D3(BJ)": -9.5, "r²SCAN-D4": -8.4, "ωB97M(2)": -10.5}, "spread_across_methods_in_powers_of_ten": 3.0, "in_ωB97M-V": {"set_by": "the products' parting", "ΔH_kJ_per_mol": 330, "log10_of_the_prefactor_of_exp(−ΔH/RT)_per_s": 18.7}}, "400 °C": {"log10_of_the_rate_per_s": {"ωB97M-V": -6.8, "PBE0-D3(BJ)": -5.3, "r²SCAN-D4": -4.3, "ωB97M(2)": -6.1}, "spread_across_methods_in_powers_of_ten": 2.5, "in_ωB97M-V": {"set_by": "the products' parting", "ΔH_kJ_per_mol": 329, "log10_of_the_prefactor_of_exp(−ΔH/RT)_per_s": 18.7}}}, "species": [{"species": "Sr(C5Me5)2", "name": "bis(pentamethylcyclopentadienyl)strontium", "formula": "C20H30Sr", "spin": "singlet", "starts_relaxed": {"by the learned potential": 32, "by DFT, until clearly higher": 2}, "in_PBE0-D3(BJ)": {"bonds_to_the_centre": [{"ligand": "C5Me5", "count": 2, "binds": "by 5 of its 5 possible donor atoms", "distances_Å": {"Sr–C": [2.748, 2.748, 2.75, 2.752, 2.753]}, "sum_of_those_bonds'_orders": 0.31, "ligand's_intrinsic_charge_e": -0.96}], "angles_degrees": {"C5Me5–Sr–C5Me5": [149]}, "centre's_charge_e": {"intrinsic": 1.92, "Bader": 1.49}, "dipole_moment_D": 2.3, "highest_filled_level_eV": -5.14, "orbital_gap_eV": 4.13, "zero_point_energy_kJ_per_mol": 1156.8, "entropy_at_298_K_J_per_mol_K": 752, "strongest_harmonic_infrared_bands_[cm⁻¹,km/mol]": [[317, 160], [1473, 98], [3021, 590], [3073, 163], [3098, 143]], "atoms_Å": "Sr 0.000 0.000 0.000; C 1.469 -2.854 1.866; C 0.759 -1.565 2.132; C 1.376 -0.311 2.358; C 2.848 -0.048 2.375; C 0.359 0.630 2.650; C 0.568 2.057 3.041; C -0.886 -0.042 2.603; C -2.217 0.562 2.917; C -0.639 -1.399 2.283; C -1.665 -2.485 2.207; H 1.733 -3.373 2.794; H 0.859 -3.550 1.285; H 2.404 -2.704 1.319; H 3.079 0.989 2.124; H 3.284 -0.241 3.361; H 3.388 -0.682 1.667; H 0.665 2.169 4.127; H -0.265 2.694 2.733; H 1.476 2.473 2.600; H -2.446 0.511 3.987; H -2.265 1.618 2.638; H -3.034 0.050 2.400; H -1.373 -3.283 1.519; H -2.639 -2.110 1.880; H -1.828 -2.961 3.181; C 2.540 2.659 -0.549; C 1.388 2.016 -1.251; C 0.044 2.460 -1.227; C -0.475 3.648 -0.483; C -0.706 1.634 -2.099; C -2.154 1.799 -2.432; C 0.175 0.678 -2.662; C -0.180 -0.341 -3.698; C 1.469 0.915 -2.138; C 2.720 0.186 -2.514; H 2.229 3.155 0.373; H 3.018 3.422 -1.172; H 3.316 1.937 -0.285; H -0.431 4.559 -1.090; H 0.100 3.844 0.424; H -1.520 3.524 -0.185; H -2.725 2.207 -1.593; H -2.623 0.853 -2.718; H -2.304 2.485 -3.272; H 0.456 -1.228 -3.639; H -1.218 -0.675 -3.610; H -0.067 0.053 -4.714; H 3.231 0.661 -3.358; H 3.440 0.156 -1.692; H 2.521 -0.847 -2.812"}}, {"species": "Sr(C5Me5)", "name": "(pentamethylcyclopentadienyl)strontium", "formula": "C10H15Sr", "spin": "doublet", "⟨S²⟩_in_ωB97M-V": 0.75, "starts_relaxed": {"by the learned potential": 24, "by DFT, until clearly higher": 1}, "in_PBE0-D3(BJ)": {"bonds_to_the_centre": [{"ligand": "C5Me5", "count": 1, "binds": "by 5 of its 5 possible donor atoms", "distances_Å": {"Sr–C": [2.724, 2.724, 2.724, 2.724, 2.724]}, "sum_of_those_bonds'_orders": 0.37, "ligand's_intrinsic_charge_e": -0.99}], "centre's_charge_e": {"intrinsic": 0.98, "Bader": 0.77}, "centre's_intrinsic_spin_population": 0.97, "dipole_moment_D": 0.14, "highest_filled_level_eV": -3.46, "orbital_gap_eV": 1.9, "zero_point_energy_kJ_per_mol": 578.4, "entropy_at_298_K_J_per_mol_K": 484, "strongest_harmonic_infrared_bands_[cm⁻¹,km/mol]": [[312, 61], [1475, 88], [3024, 250], [3080, 103], [3108, 61]], "atoms_Å": "Sr 0.000 0.000 0.000; C -0.341 -0.668 3.613; C -0.044 0.464 2.684; C 1.243 0.876 2.260; C 2.540 0.255 2.666; C 1.090 2.030 1.454; C 2.197 2.838 0.859; C -0.292 2.331 1.379; C -0.897 3.512 0.692; C -0.992 1.364 2.139; C -2.465 1.347 2.395; H 0.388 -1.477 3.520; H -0.322 -0.346 4.660; H -1.329 -1.098 3.434; H 3.314 0.387 1.906; H 2.927 0.700 3.590; H 2.443 -0.817 2.851; H 2.544 3.615 1.549; H 3.067 2.225 0.614; H 1.888 3.346 -0.057; H -0.955 4.380 1.358; H -0.314 3.824 -0.178; H -1.914 3.311 0.348; H -2.725 1.937 3.281; H -3.032 1.767 1.561; H -2.840 0.336 2.569"}}, {"species": "C5Me5", "name": "pentamethylcyclopentadienyl radical", "formula": "C10H15", "smiles": "C[C]1C(C)=C(C)C(C)=C1C", "spin": "doublet", "⟨S²⟩_in_ωB97M-V": 0.767}], "run_times": ["search over shapes, conformers and spins, with the learned potential OrbMol-v2, 3 runs (25 to 51 atoms): 55 to 327 s each on 4 vCPUs (AMD EPYC).", "PBE0-D3(BJ) relaxations and vibrations, in the DFT code (51 atoms): 697 s on 32 vCPUs (AMD EPYC).", "single points in four functionals, with PBE0's charges and bond orders, in the DFT code (51 atoms): 296 s on 32 vCPUs (AMD EPYC).", "PBE0-D3(BJ) relaxations and vibrations, in the DFT code (26 atoms): 257 s on 16 vCPUs (AMD EPYC).", "single points in four functionals, with PBE0's charges and bond orders, in the DFT code (26 atoms): 542 s on 16 vCPUs (AMD EPYC).", "PBE0-D3(BJ) relaxations and vibrations, in the DFT code (25 atoms): 180 s on 8 vCPUs (AMD EPYC).", "single points in four functionals, with PBE0's charges and bond orders, in the DFT code (25 atoms): 133 s on 8 vCPUs (AMD EPYC).", "PBE0 single points without and with spin–orbit coupling, in the DFT code (51 atoms): 73 s on 16 vCPUs (AMD EPYC).", "PBE0 single points without and with spin–orbit coupling, in the DFT code, 2 runs (25 to 26 atoms): 63 to 184 s each on 8 vCPUs (AMD EPYC).", "PBE0-D3(BJ) single points of the two unrelaxed fragments, in the DFT code (26 atoms): 26 s on 16 vCPUs (AMD EPYC)."]}